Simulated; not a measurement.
{"formula": "Lu2Cu2O5", "space_group": "Pna2_1", "property": "vacancy", "of": {"defect": "Cu vacancy", "charge": 0}, "method": {"name": "r²SCAN supercell, relaxed in a fixed cell", "program": "dft", "known_error": "In 25 pure metals the vacancy's energy was 0.3 eV from the measured one on average and up to 1.1 eV off, and five vacancies other than O's in compounds with a gap were 0.2 to 1.1 eV too low; no alloy or metallic compound was checked, and of magnetic compounds only two oxides, whose O vacancies were 0.3 and 0.9 eV too high."}, "notes": ["Only the neutral defect was calculated, though in a crystal with a gap a charged one may cost less.", "An element's sites are numbered in the order in which the structure lists them.", "The remaining notes are on the crystal's structure and ground state.", "r²SCAN can choose the wrong magnetic order, or give one to a crystal that really has none."], "caution": "The crystal's structure or ground state is in some doubt; see the notes after the results.", "values": {"formation_energy_with_its_atom_put_in_its_element_eV": null, "element_as": null, "change_of_net_moment_muB": null}, "structure": {"cell": {"a": 10.689, "b": 3.404, "c": 12.34}, "sites": [["Lu", "4a", 0.0423, 0.2174, 0], ["Lu", "4a", 0.208, 0.2168, 0.3288], ["Cu", "4a", 0.0112, 0.3436, 0.7173], ["Cu", "4a", 0.2382, 0.1516, 0.612], ["O", "4a", 0.0712, 0.2806, 0.5665], ["O", "4a", 0.076, 0.724, 0.3572], ["O", "4a", 0.1248, 0.3255, 0.1645], ["O", "4a", 0.1782, 0.2139, 0.7633], ["O", "4a", 0.1743, 0.7193, 0.9723]], "relaxed_in": "r²SCAN", "starting_structure": "a measured one from the Crystallography Open Database"}, "ground_state": {"method": "r²SCAN", "program": "dft", "energy_above_hull_meV_per_atom": 33, "magnetic_order": "antiferromagnetic"}, "notes_on_the_results": {"notes": ["Its energy isn't settled. It changes the moments of atoms over 5.0 Å away by up to 0.6 μB, so the supercell has left the crystal's magnetic state. In a supercell of 108 atoms that repeats every 10.2 Å, the calculation gave 2.19 eV for the vacancy on Cu2, against fcc Cu (space group Fm-3m). The cell's net moment changed by 1.00 μB. A lone vacancy's energy in this crystal may be very different, so nothing here counts as a value. A learned potential (PET-OMat) gave DFT its first guess. Eight further starting structures for DFT had a new bond between two of the vacancy's anions. Those gave no clearly lower form.", "The remaining notes are on the crystal's structure and ground state.", "Without a U, the gap in r²SCAN of a compound with moments on an open d shell can be several times too narrow."]}, "run_times": {"this_property": ["The learned potential PET-OMat, relaxations of a supercell with a vacancy (107 atoms, 2 defect positions): 94 s on 16 vCPUs (AMD EPYC).", "r²SCAN relaxation in a fixed cell, 15 runs (4 k-points, spin-polarised): from 74 s (107 atoms, 7 steps) to 9.5 min (107 atoms, 12 steps) on 16 vCPUs, summing to 48 min.", "r²SCAN single point, 6 runs (spin-polarised): from 37 s (36 atoms, 81 k-points) to 12 min (107 atoms, 3×3×3 k-mesh) on 16 vCPUs, summing to 31 min.", "r²SCAN single point (36 atoms, 12 k-points, spin-polarised): 70 s on 4 vCPUs (Intel Xeon).", "Together these used 22 vCPU-hours.", "Its runs, timed or not, include those on the perfect crystal, but not any shared ones behind its element's energy."]}}